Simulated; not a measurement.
{"formula": "Ba6N3Se", "space_group": "P2_1/m", "property": "electric field gradients and quadrupole couplings", "method": {"name": "r²SCAN+rVV10", "program": "dft", "known_error": "In our tests on 74 crystals, none a known magnet or with a U, 83 quadrupole couplings lay typically 10% from the measured ones, but small ones can be far off, and in four salts with nearly degenerate d orbitals Fe's Mössbauer splittings were mostly 1.6 to 3 times too large."}, "notes": ["The gradients are for atoms at rest. Vzz is the tensor's principal value of largest size. A coupling is the size of eQVzz/h, for the isotope's tabulated quadrupole moment Q (Stone, IAEA, INDC(NDS)-0833, 2021). A site's number counts its element's sites in the structure's order.", "The gradients are those of the magnetic state, whose order, uneven filling of the orbitals or slight distortion can give a site a gradient or an asymmetry that the structure's symmetry forbids. Where it makes a site's atoms differ, the largest is given. An NQR line leaves out the hyperfine field of that order, which would split it."], "caution": "Some of these results are doubtful; see the notes after them.", "structure": {"cell": {"a": 11.415, "b": 4.088, "c": 14.285, "beta": 107.14}, "sites": [["Ba", "2e", 0.0083, 0.25, 0.272], ["Ba", "2e", 0.1411, 0.25, 0.5512], ["Ba", "2e", 0.4566, 0.25, 0.2244], ["Ba", "2e", 0.6336, 0.25, 0.0722], ["Ba", "2e", 0.7086, 0.25, 0.6194], ["Ba", "2e", 0.8269, 0.25, 0.8991], ["N", "2e", 0.2276, 0.25, 0.2501], ["N", "2e", 0.5467, 0.25, 0.8907], ["N", "2e", 0.92, 0.25, 0.5765], ["Se", "2e", 0.1265, 0.25, 0.9098]], "relaxed_in": "r²SCAN+rVV10", "starting_structure": "a calculated one from the Alexandria database"}, "values": {"sites": {"Ba1": {"Vzz_1e21_V_per_m2": 13.4, "asymmetry": 0.59, "isotope": "137Ba", "quadrupole_coupling_size_MHz": 76.3, "highest_NQR_line_MHz": 40.3}, "Ba2": {"Vzz_1e21_V_per_m2": 7.04, "asymmetry": 0.33, "isotope": "137Ba", "quadrupole_coupling_size_MHz": 40.2, "highest_NQR_line_MHz": 20.5}, "Ba3": {"Vzz_1e21_V_per_m2": -5.68, "asymmetry": 0.55, "isotope": "137Ba", "quadrupole_coupling_size_MHz": 32.4, "highest_NQR_line_MHz": 17.0}, "Ba4": {"Vzz_1e21_V_per_m2": 5.97, "asymmetry": 0.66, "isotope": "137Ba", "quadrupole_coupling_size_MHz": 34.1, "highest_NQR_line_MHz": 18.2}, "Ba5": {"Vzz_1e21_V_per_m2": 2.82, "asymmetry": 0.52, "isotope": "137Ba", "quadrupole_coupling_size_MHz": 16.1, "highest_NQR_line_MHz": 8.4}, "Ba6": {"Vzz_1e21_V_per_m2": 7.13, "asymmetry": 0.68, "isotope": "137Ba", "quadrupole_coupling_size_MHz": 40.7, "highest_NQR_line_MHz": 21.8}, "N1": {"Vzz_1e21_V_per_m2": 0.55, "asymmetry": 0.86, "Vzz_axis": "at 89° to its shortest bond (to Ba)", "isotope": "14N", "quadrupole_coupling_size_MHz": 0.273, "highest_NQR_line_MHz": 0.263}, "N2": {"Vzz_1e21_V_per_m2": 1.99, "asymmetry": 0.97, "Vzz_axis": "at 72° to its shortest bond (to Ba)", "isotope": "14N", "quadrupole_coupling_size_MHz": 0.982, "highest_NQR_line_MHz": 0.973}, "N3": {"Vzz_1e21_V_per_m2": -0.8, "asymmetry": 0.48, "Vzz_axis": "towards a neighbouring Ba", "isotope": "14N", "quadrupole_coupling_size_MHz": 0.394, "highest_NQR_line_MHz": 0.342}, "Se": {"Vzz_1e21_V_per_m2": -5.21, "asymmetry": 0.56}}}, "ground_state": {"method": "r²SCAN+rVV10", "program": "dft", "energy_above_hull_meV_per_atom": 32, "magnetic_order": "ferromagnetic", "kind_of_order_is_decided_in_this_method": false}, "notes_on_the_results": {"notes": ["By Löwdin's projections, N1's p orbital along the axis of Vzz holds 1.38 electrons, and the two across it 1.38 each on average; N2's p orbital along the axis of Vzz holds 1.35 electrons, and the two across it 1.38 each on average; N3's p orbital along the axis of Vzz holds 1.38 electrons, and the two across it 1.37 each on average. These counts move charge from anions to cations, so they compare only between sites with like neighbours, and to about 0.03 electron. In our tests an imbalance of under 0.2 electron followed the gradient poorly.", "At Ba1, Ba2, Ba3, Ba4, Ba5, Ba6 and Se, a coarser mesh of k-points may change the gradient by up to a quarter, or by 0.04 × 10²¹ V/m² where it is small.", "Where the asymmetry is near 1, Vzz's sign and axis say little.", "The remaining notes are on the crystal's structure and ground state.", "The magnetic order is undecided, since no order with opposed spins was tried. DFT often gives a metal weak moments that the real one lacks, so this one's may not be real."]}, "run_times": {"this_property": ["r²SCAN+rVV10 single point with electric field gradients, 2 runs (20 atoms, spin-polarised): 1.9 min (144 k-points) and 3.1 min (312 k-points) on 16 vCPUs (AMD EPYC).", "r²SCAN+rVV10 single point (20 atoms, 144 k-points, spin-polarised): 2.2 min on 16 vCPUs (AMD EPYC).", "Together these used 1.9 vCPU-hours."]}}